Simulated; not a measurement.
{"formula": "Ca2OTe", "space_group": "P4/nmm", "property": "Seebeck coefficient against doping and temperature", "of": {"carriers": "electrons"}, "method": {"name": "Boltzmann equation at a constant relaxation time, on HSE06's bands with spin–orbit coupling, as our own script fitted them to its levels and r²SCAN's", "program": "The DFT code and BoltzTraP2 26.3.1", "known_error": "In our only tests with gaps over 1 eV in r²SCAN, on three oxides and TiCoSb, whose gaps reach 2.2 eV, it fell short of all 14 measured coefficients, typically by a third. Our checks add no k-points between the lines that a note describes, so a value can occasionally be off by several times what they show, above all where many bands cross near an edge, as in a supercell."}, "notes": ["Each mass is that of one parabolic band with as many electrons and the same conductivity or Seebeck coefficient.", "The values without an axis are for grains of all orientations side by side.", "While one sign of carrier conducts, the coefficient depends on how the relaxation time changes with energy, and not on its length. The second set of values has scattering in proportion to the density of states, which in doped crystals missed measurements by more, nearly always falling short, and sometimes had the wrong sign.", "The highest power factor is sought among the dopings of 10¹⁷ to 10²¹ per cm³ that give the coefficient the carriers' own sign, and leave the Fermi level within 0.5 eV of the gap.", "Doping only moves the Fermi level in the static crystal's bands, which is crude at 10²¹ per cm³. Phonon drag and polarons are left out, and whether the crystal can be so doped or so heated isn't calculated.", "The remaining notes are on the crystal's structure and ground state.", "The gap in r²SCAN is typically 20 to 30% too narrow, by our tests.", "With spin–orbit coupling a gap in r²SCAN is usually too narrow, so it needn't be nearer the real one than the gap without."], "caution": "Some of these results are doubtful; see the notes after them.", "structure": {"origin_choice": 2, "cell": {"a": 4.505, "c": 9.035}, "sites": [["Ca", "2a", 0.75, 0.25, 0], ["Ca", "2c", 0.25, 0.25, 0.3246], ["O", "2c", 0.25, 0.25, 0.0776], ["Te", "2c", 0.25, 0.25, 0.6859]], "relaxed_in": "r²SCAN", "starting_structure": "a guess, made by putting other elements into another crystal's structure, and relaxing or resizing it with learned potentials"}, "values": {"net_doping_per_cm3": [1e+18, 1e+19, 1e+20, 1e+21], "seebeck_coefficient_microvolt_per_K": {"300 K": [-383, -194, -61, null], "600 K": [-475, -280, -112, null], "900 K": [-528, -331, -150, null]}, "seebeck_coefficient_with_scattering_by_density_of_states_microvolt_per_K": {"300 K": [-337, -153, -32, null], "600 K": [-424, -230, -74, null], "900 K": [-477, -281, -110, null]}, "seebeck_coefficient_by_axis_microvolt_per_K": {"a": {"300 K": [-383, -195, -62, null], "600 K": [-476, -282, -114, null], "900 K": [-530, -334, -153, null]}, "c": {"300 K": [-380, -191, -46, null], "600 K": [-459, -263, -80, null], "900 K": [-497, -299, -108, null]}}, "conductivity_over_relaxation_time_1e18_per_ohm_m_s": {"300 K": [0.081, 0.8, 7.4, null], "600 K": [0.077, 0.77, 7.2, null], "900 K": [0.074, 0.73, 6.9, null]}, "conductivity_over_relaxation_time_by_axis_1e18_per_ohm_m_s": {"a": {"300 K": [0.11, 1.1, 10, null], "600 K": [0.11, 1.1, 10, null], "900 K": [0.1, 1.0, 9.7, null]}, "c": {"300 K": [0.022, 0.22, 1.8, null], "600 K": [0.02, 0.19, 1.6, null], "900 K": [0.017, 0.17, 1.3, null]}}, "fermi_level_above_the_conduction_band_bottom_eV": {"300 K": [-0.05, 0.02, 0.17, null], "600 K": [-0.16, -0.03, 0.16, null], "900 K": [-0.28, -0.1, 0.13, null]}, "conductivity_mass_in_electron_masses": {"300 K": [0.35, 0.35, 0.38, null], "600 K": [0.36, 0.37, 0.39, null], "900 K": [0.38, 0.39, 0.41, null]}, "seebeck_mass_in_electron_masses": {"300 K": [0.42, 0.42, 0.45, null], "600 K": [0.43, 0.43, 0.44, null], "900 K": [0.43, 0.44, 0.44, null]}, "highest_power_factor_over_relaxation_time_1e10_W_per_m_K2_s": {"300 K": 3.3, "600 K": 9.2, "900 K": 16}, "doping_at_that_power_factor_per_cm3": {"300 K": 2e+19, "600 K": 7e+19, "900 K": 1e+20}, "seebeck_coefficient_at_that_power_factor_microvolt_per_K": {"300 K": -132, "600 K": -138, "900 K": -147}, "gap_of_these_bands_eV": 2.52}, "ground_state": {"method": "r²SCAN", "program": "dft", "energy_above_hull_meV_per_atom": 26, "magnetic_order": "none"}, "notes_on_the_results": {"notes": ["The bands are r²SCAN's, corrected by a fit to HSE06's own levels at 74 k-points. Near the edges the fit misses a point that is left out of it by about 9 meV, on average.", "The bands have a gap of 2.52 eV, against a gap of 2.12 eV in r²SCAN with spin–orbit coupling.", "Within 0.3 eV of their bottom, the conduction bands have minima at Γ (one valley).", "The sums count the calculated bands' states within 1.2 eV of the band edges, with BoltzTraP2's limit on the Fermi function's argument (fd._FD_XMAX) set to 60. For the second set, our script finds the mean squared velocity at each energy in bins of 0.005 meV, on up to eight randomly shifted k-meshes.", "BoltzTraP2 interpolated the bands from 214 k-points that symmetry leaves distinct, and misses further points near the edges by about 1 meV. The crystal's lattice planes lie up to 9.0 Å apart, so each k-point near a band edge was put on a line of 12 across the zone, at right angles to those planes. As a check, the sums were repeated with lines of half as many, and with a Fourier series that is smoother from one line to the next, each time with other random shifts. That changes the given tables of Seebeck coefficients and conductivities by 1% or less, with a coefficient's size taken as at least 86 μV/K and at most 500.", "A null Seebeck coefficient at one doping is where the Fermi level would lie over 0.5 eV beyond the gap, which wasn't calculated."]}, "run_times": {"this_property": ["r²SCAN+SOC single point with band energies, 3 runs (8 atoms, 75 k-points): from 5 s (bands at 30 k-points) to 21 s (bands at 60 k-points) on 16 vCPUs, summing to 41 s.", "r²SCAN+SOC single point with band energies (8 atoms, 75 k-points, bands at 6 k-points): 23 s on 4 vCPUs (Intel Xeon).", "Gaussian-process model of a hybrid's correction to the bands, 4 runs: 1 s each on 4 vCPUs (AMD EPYC), summing to 4 s.", "HSE06+SOC single point with band energies, 3 runs (8 atoms, 18 k-points, light settings): from 35 s to 97 s (both of those: bands at 20 k-points) on 16 vCPUs, summing to 3.5 min.", "r²SCAN+SOC single point with band energies (8 atoms, 75 k-points, bands at 120 k-points): 25 s on 16 vCPUs (Intel Xeon).", "BoltzTraP2, band interpolation and Boltzmann transport, 3 runs (8 atoms, 7 bands): from 28 s (214 irreducible k-points) to 30 s (155 irreducible k-points) on 4 vCPUs (AMD EPYC), summing to 87 s.", "BoltzTraP2, band interpolation and search for valleys (8 atoms, 7 bands, 100 irreducible k-points): 5 s on 4 vCPUs (AMD EPYC).", "Together these used 81 vCPU-minutes."]}}